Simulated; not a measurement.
{"formula": "Ba2InRuO6", "space_group": "Fm-3m", "property": "relaxed structure and formation energy", "method": {"name": "r²SCAN", "program": "dft", "known_error": "On oxides and halides in our tests, it missed measured formation enthalpies by 0.07 eV per atom and volumes by 1% on average. Its competing phases and elements may have used any of our builds. Put on one zero, their energies agreed within 0.13 meV per atom in nine of ten, but about one magnetic run in fifty ended in another state."}, "notes": ["A learned potential took the relaxation's first steps, and DFT finished it. No distortion of lower symmetry was looked for, except any that an order of spins or orbitals brings, so the crystal may be unstable against one.", "The hull is built from a list of measured and predicted phases of these elements, in the same method. Most of those were relaxed by a learned potential and then loosely by DFT, which in a few left the potential's cell as it was.", "In our tests the cohesive energies of 22 transition metals missed by 0.4 eV per atom on average, and a compound carries its elements' errors in proportion.", "The formation energy is relative to bcc Ba, tetragonal In, hcp Ru and O₂ molecules.", "Its gap is called direct or indirect in the zone of the magnetic cell, which is twice as large as the crystal's primitive cell and folds its bands.", "The calculation leaves out spin–orbit coupling, which is strong on Ru, and can change or remove the moments, and with them the order and any gap.", "r²SCAN can choose the wrong magnetic order, or give one to a crystal that really has none."], "caution": "Some of these results are doubtful; see the notes after them.", "values": {"formation_energy_eV_per_atom": -2.215, "energy_above_hull_meV_per_atom": 0, "cohesive_energy_eV_per_atom": 5.2, "band_gap_eV": 1.26, "gap_is_direct": false, "least_direct_gap_eV": 1.42, "density_g_per_cm3": 7.02, "volume_Å3_per_atom": 13.86, "magnetic_order": "antiferromagnetic", "kind_of_order_is_decided_in_this_method": true, "net_moment_μB_per_formula_unit": 0.0, "dimensions_of_bonding": 3, "is_polar": false, "nearest_neighbours_Å": {"Ru–O": 1.96, "In–O": 2.15, "Ba–O": 2.91}, "neighbours": {"Ba": "12 O at 2.91 Å [BaO₁₂ cuboctahedron]", "In": "6 O at 2.15 Å [InO₆ octahedron]", "Ru": "6 O at 1.96 Å [RuO₆ octahedron]", "O": "1 Ru at 1.96 Å, 1 In at 2.15 Å (Ru–O–In 180°) and 4 Ba at 2.91 Å"}, "shortest_distances_of_other_pairs_Å": {"Ba–In": 3.56, "Ba–Ru": 3.56}, "lowest_mixture_of_other_formulas": [{"formula": "Ba3InRu2O9", "space_group": "P6_3/mmc", "share_of_atoms": 0.375, "formation_energy_eV_per_atom": -2.161, "structure_is_from": "the Materials Project"}, {"formula": "Ba5Ru2O9(O2)", "space_group": "C2/c", "share_of_atoms": 0.225, "formation_energy_eV_per_atom": -2.271, "structure_is_from": "the Materials Project"}, {"formula": "Ba5Ru2O10", "space_group": "C222_1", "share_of_atoms": 0.212, "formation_energy_eV_per_atom": -2.357, "structure_is_by_analogy": true}, {"formula": "In2O3", "space_group": "Ia-3", "share_of_atoms": 0.188, "formation_energy_eV_per_atom": -1.851, "structure_is_from": "the Materials Project"}], "energy_above_that_mixture_meV_per_atom": -46}, "measured": ["Measured on Ba2InRuO6 (P-3m1): volume 14.34 Å³/atom (diffraction)."], "structure": {"cell": {"a": 8.216}, "sites": [["Ba", "8c", 0.25, 0.25, 0.25], ["In", "4a", 0, 0, 0], ["Ru", "4b", 0.5, 0.5, 0.5], ["O", "24e", 0.2614, 0, 0]], "relaxed_in": "r²SCAN", "before_relaxation": {"source": "a calculated one from the Alexandria database", "space_group": "Fm-3m", "cell": {"a": 8.325}, "sites": [["Ba", "8c", 0.25, 0.25, 0.25], ["In", "4a", 0, 0, 0], ["Ru", "4b", 0.5, 0.5, 0.5], ["O", "24e", 0.261, 0, 0]]}}, "notes_on_the_results": {"notes": ["Through its 12 O, Ba shares faces with 6 Ba, 4 In and 4 Ru, and corners with 12 Ba. Through its 6 O, In shares faces with 8 Ba, and corners with 6 Ru. Through its 6 O, Ru shares faces with 8 Ba, and corners with 6 In.", "The Ba₅Ru₂O₁₀ in the mixture lies 10 meV per atom below a measured form, which is in space group P6_3/mmc (COD 4030644).", "Another structure of this formula, a measured one (COD 1528016) in space group P-3m1, lies 30 meV per atom above the crystal.", "The relaxed crystal is itself among the listed phases, one from Alexandria.", "Without a U, the gap in r²SCAN of a compound with moments on an open d shell can be several times too narrow."]}, "run_times": {"relaxation_and_ground_state": ["The learned potential PET-MAD, first guess at the structure, which DFT may not use (10 atoms): 15 s on 4 vCPUs (AMD EPYC).", "r²SCAN single point, 7 runs: from 6 s (10 atoms, 4×4×4 k-mesh, light settings) to 14 s (20 atoms, 32 k-points, spin-polarised, light settings) on 4 vCPUs (AMD EPYC), summing to 70 s.", "r²SCAN single point (20 atoms, 150 k-points, spin-polarised): 12 s on 16 vCPUs (AMD EPYC).", "r²SCAN relaxation (10 atoms, 4×4×4 k-mesh, spin-polarised, 5 steps): 10 s on 4 vCPUs (AMD EPYC).", "r²SCAN single point with band energies, 3 runs (20 atoms, 150 k-points, spin-polarised): from 10 s (bands at 12 k-points) to 23 s (bands at 32 k-points) on 16 vCPUs (AMD EPYC), summing to 55 s.", "Together these used 24 vCPU-minutes."]}}